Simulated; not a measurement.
{"formula": "Sr12Zn2Co6O25", "space_group": "C2/m", "property": "band gap", "method": {"name": "HSE06, without phonons or spin–orbit coupling", "program": "dft", "known_error": "In our tests on 44 magnetic insulators of 3d metals, HSE06 missed the measured gap, mostly an edge of absorption, by 0.7 eV on average, and was usually too wide."}, "notes": ["Whether the gap is direct is left open, since the calculated cell is nearly 4 copies of a smaller one, whose bands it folds together.", "The remaining notes are on the crystal's structure and ground state.", "r²SCAN+U can choose the wrong magnetic order, or give one to a crystal that really has none."], "values": {"band_gap_eV": 1.42, "gap_type": null, "least_direct_gap_eV": null, "sizes_of_the_largest_moments_within_atomic_spheres_μB": {"Co": 2.92, "O": 0.34}}, "structure": {"cell": {"a": 10.941, "b": 10.942, "c": 10.344, "beta": 105.55}, "sites": [["Sr", "4g", 0, 0.241, 0], ["Sr", "4i", 0.1624, 0, 0.6387], ["Sr", "4i", 0.2408, 0, -0.001], ["Sr", "4i", 0.3436, 0, 0.3609], ["Sr", "8j", 0.0904, 0.2528, 0.3589], ["Zn", "4i", 0.4481, 0, 0.7989], ["Co", "4i", 0.0502, 0, 0.1945], ["Co", "8j", 0.1976, 0.2506, 0.7957], ["O", "2a", 0, 0, 0], ["O", "4i", 0.0949, 0, 0.3798], ["O", "4i", 0.4005, 0, 0.6044], ["O", "8j", 0.0844, 0.1301, 0.8165], ["O", "8j", 0.0904, 0.368, 0.8363], ["O", "8j", 0.1531, 0.2459, 0.6062], ["O", "8j", 0.1729, 0.3688, 0.1652], ["O", "8j", 0.1768, 0.1309, 0.1842]], "relaxed_in": "r²SCAN+U (U = 2.3 eV on Co)", "starting_structure": "a calculated one from the Materials Project"}, "ground_state": {"method": "r²SCAN+U", "program": "dft", "energy_above_hull_meV_per_atom": 27, "band_gap_eV": 0.62, "magnetic_order": "antiferromagnetic"}, "run_times": {"this_property": ["HSE06 single point with band energies (45 atoms, 12 k-points, bands at 3 k-points, spin-polarised): 2.8 min on 32 vCPUs (AMD EPYC)."]}}